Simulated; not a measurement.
{"formula": "Cs2CaYbBi2", "space_group": "P-4m2", "property": "refractive index and optical absorption", "method": {"name": "r²SCAN+rVV10 by independent particles, moved to HSE06's gap, without excitons, local fields, phonons or spin–orbit coupling", "program": "dft", "known_error": "We have no test on compounds of ytterbium, and in our tests on 54 other crystals with direct gaps over 1.2 eV, it missed the refractive index measured below the gap by 3% on average."}, "notes": ["The onsets share the error of HSE06's gap. In our tests on two compounds of divalent ytterbium, HSE06's gap without spin–orbit coupling was 0.3 and 0.85 eV narrower than the measured one.", "HSE06 puts ytterbium's filled 4f levels too high, so a gap that starts from them is too narrow, and far too narrow with the coupling.", "The remaining notes are on the crystal's structure and ground state.", "r²SCAN binds trivalent Yb too weakly, by about 0.6 eV for each Yb atom beyond its usual error, and divalent YbCl₂ by 0.4, in our tests against measurement.", "r²SCAN puts ytterbium's filled 4f states too high, so the real gap may be much wider than r²SCAN's.", "With spin–orbit coupling a gap in r²SCAN+rVV10 is usually too narrow, so it needn't be nearer the real one than the gap without."], "caution": "Some of these results are doubtful; see the notes after them.", "structure": {"cell": {"a": 5.446, "c": 8.91}, "sites": [["Cs", "2g", 0, 0.5, 0.365], ["Ca", "1a", 0, 0, 0], ["Yb", "1b", 0.5, 0.5, 0], ["Bi", "2g", 0, 0.5, 0.809]], "relaxed_in": "r²SCAN+rVV10", "starting_structure": "a calculated one from the Open Quantum Materials Database"}, "values": {"refractive_index_at_long_wavelengths": 2.46, "electronic_permittivity": 6.05, "refractive_index_at_589_nm": 2.63, "refractive_index_at_589_nm_by_polarisation": {"across c": 2.65, "along c": 2.58}, "birefringence_at_long_wavelengths": 0.03, "birefringence_at_589_nm": 0.065, "abbe_number": null, "onset_of_direct_absorption_at_1_per_μm_eV": 1.75, "onset_above_band_gap_eV": 0.27, "onset_of_direct_absorption_at_10_per_μm_eV": 2.43, "direct_absorption_at_589_nm_per_μm": 7.5, "efficiency_of_an_ideal_solar_cell_0.5_μm_thick_by_direct_absorption_percent": 24.7}, "ground_state": {"method": "r²SCAN+rVV10", "program": "dft", "energy_above_hull_meV_per_atom": 1, "magnetic_order": "none"}, "notes_on_the_results": {"notes": ["The shift to HSE06's gap, of 1.41 eV, is probably set by d or f levels. It would then be false for the other transitions, and this spectrum far from the real one.", "Every transition is moved up by 1.41 eV, which makes the least direct gap 1.57 eV, as in HSE06. The band gap in HSE06 is 1.48 eV, and without phonons nothing is absorbed between the two.", "The transition across r²SCAN+rVV10's least direct gap, at Γ, is weak: its Kane energy 2|p|²/m is 0.01 eV, as a mean over polarisations (0.02 across c and 0.00 along c). That is summed over the 6 transitions within about 0.03 eV of the lowest. The first transition at that point whose mean Kane energy is 1 eV or more lies 1.78 eV higher.", "The polarisations' onsets lie close together: their spread, from where one reaches 1 per μm to where all do, is 0.01 eV.", "Up to 9 eV, the mean ε₂, smoothed by 0.1 eV, has peaks of 2.3 at 2.5 eV and 12 at 4.7 eV.", "Light of 589 nm lies above the direct gap, so the index there is the real part of a complex one, which we haven't tested and which can change fast with the wavelength. The mean index doesn't rise from 656 nm to 486, where it is 2.76 and 2.45, so it has no Abbe number.", "Sunlight (AM1.5G) offers 29.9 mA/cm² above the band gap of 1.48 eV, of which a film 500 nm thick on a mirror, with no reflection at its front, absorbs 22.9 by direct transitions. With only the radiative loss of a perfect absorber with that gap, a film's efficiency would be 24.7%. That is as uncertain as the absorption near the edge.", "The shift exceeds the gap that it corrects, so the strength of the absorption near the edge is uncertain. If p, d or f levels of Bi form a band edge, spin–orbit coupling mixes them, which can brighten a weak or forbidden transition, though not one that parity forbids. r²SCAN+rVV10 misplaces the f levels of Yb, so the transitions from or to them are unreliable.", "Spin–orbit coupling, which is left out, narrows the least direct gap by 0.55 eV, and may move the onsets by as much. The absorption at 589 nm could then be much stronger. A solar cell's efficiency could be far from this one.", "The remaining notes are on the crystal's structure and ground state.", "Spin–orbit coupling takes the ground state's density of states at the Fermi level from 0.00 to 2.29 per eV per atom."]}, "run_times": {"this_property": ["HSE06 single point with band energies (6 atoms, 75 k-points, bands at 7 k-points): 2.6 min on 16 vCPUs (Intel Xeon).", "r²SCAN+rVV10 single point with independent-particle optics (6 atoms, 128 k-points, 95 bands, k·p interpolation between the k-points): 72 s on 4 vCPUs (Intel Xeon).", "r²SCAN+rVV10 single point with independent-particle optics (6 atoms, 128 k-points, 1 k-point for the optics, 20 empty bands): 49 s on 4 vCPUs (Intel Xeon).", "Together these used 50 vCPU-minutes."]}}